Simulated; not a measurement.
{"formula": "ZnMoO2", "space_group": "R-3m", "property": "magnetic moments under pressure", "method": {"name": "r²SCAN+U (U = 2.7 eV on Mo), from cells of slightly less and more volume with the shape and atoms relaxed, at 0 K", "program": "dft", "known_error": "In our tests of r²SCAN on three strongly magnetic metals, the net moment's fall with pressure was within 12% of the measured one in two of them, but three times too small in YFe₂, and in 29 crystals whose d ln m/d ln V was 1 or more, another meta-GGA found no magnetic order in half, and typically differed by a factor of two in the rest."}, "notes": ["The remaining notes are on the crystal's structure and ground state.", "A non-collinear magnetic order, of which none was calculated, may be lower.", "r²SCAN+U can choose the wrong magnetic order, or give one to a crystal that really has none."], "caution": "Some of these results are doubtful; see the notes after them.", "structure": {"cell": {"a": 3.168, "c": 18.566}, "sites": [["Zn", "3a", 0, 0, 0], ["Mo", "3b", 0, 0, 0.5], ["O", "6c", 0, 0, 0.1075]], "relaxed_in": "r²SCAN+U (U = 2.7 eV on Mo)", "starting_structure": "a calculated one from the Alexandria database"}, "values": {"log_moment_slope_with_log_volume": 0.41, "hydrostatic_bulk_modulus_GPa": 103}, "ground_state": {"method": "r²SCAN+U", "program": "dft", "energy_above_hull_meV_per_atom": 293, "magnetic_order": "antiferromagnetic"}, "notes_on_the_results": {"notes": ["With 2% less and more volume (steps of 0.02 in ln V), and the shape and atoms relaxed, in the same magnetic order, the pressure changes by +2.07 and −2.05 GPa, which is a bulk modulus of 103 GPa. Each 1% of volume changes a by 0.53% and c by −0.06%.", "The integral of the spin density's size, which is 0.73 μB per atom, changes by −0.85% when squeezed and by +0.78% when stretched, so d ln m/d ln V is 0.41.", "A small strain leads to a lower energy, so the structure may be unstable, and these results are for it with its symmetry kept.", "The remaining notes are on the crystal's structure and ground state.", "The lowest calculated mixture of competing phases rests on the fitted energy of Mo, with which that metal's compounds are usually off by 0.1 eV for each of its atoms, and seldom by over 0.3. Alloys and other metal-rich compounds of Mo are left out in r²SCAN+U, and one of them might lower the mixture.", "In its magnetic order, a distortion strains the crystal by up to 1.5% and shifts atoms by up to 0.06 Å, which is averaged out in the structure that is given.", "The crystal comes out as a metal with its U, which suits insulators: a U favours moments, and an order of charges or orbitals that would open a gap can be missed.", "A U works against bonds between atoms of Mo or W, and favours moments in their place: in our tests with r²SCAN, it removed the pairs of MoO₂'s measured structure, and took the real La₂Mo₂O₇ from 9 to 67 meV per atom above the hull. Here such atoms have moments and lie near enough to bond, so those moments, the structure and any gap may be false, and the crystal may seem more stable than it is."]}, "run_times": {"this_property": ["r²SCAN+U relaxation in a fixed cell, 7 runs (16 atoms, 480 k-points, spin-polarised): from 54 s (3 steps) to 1.9 min (5 steps) on 16 vCPUs (AMD EPYC), summing to 8.9 min."]}}